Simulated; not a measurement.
{"formula": "BaSr2Ir", "space_group": "Cm", "property": "orbital make-up of the electronic states", "method": {"name": "r²SCAN+rVV10, with Löwdin's projections of the states", "program": "our DFT code", "known_error": "In our tests on 61 crystals, our DFT code and VASP agreed within 0.05 eV on a centre and 1 point on a share nine times in ten, but another choice of orbitals often changes a share by 10 to 60% of itself, and typically moves a centre by 0.1 eV, or by 0.3 for an early metal's d and 0.7 for a metal's p."}, "notes": ["Our DFT code projects the states on free atoms' orbitals, made orthogonal by Löwdin's method, and our own script averages over energy, so counts and shares are approximate.", "A shell's centre is the mean energy of the middle 80% of its filled states, over all its element's atoms, and its marks are the means around their 10% and 90% points. Its count includes its share of the bonds, so a formally empty shell has one too.", "Energies are from the Fermi level, and states are counted down to −12 eV, or −17 for Ba 5p. A shell may have gaps between its marks, so its centre is a mean and needn't be a level. Weight in a distant band can pull a mark far out, and the centre too.", "Densities of states are of both spins, and are converged to about 5%, except beside narrow peaks and in dips. Those at the Fermi level are averaged over about 0.1 eV, so beside a steep edge they take in its tail.", "The rest of the states lies in shells that aren't named, such as most elements' outer s, or in no orbital, as between the atoms. Most metals' empty p shells aren't projected on, so their neighbours' counts and shares take in part of that weight.", "The empty d shells of Ba and Sr are projected on for the shares, and not for the counts.", "The d shells of Ba and Sr are wide enough to take in part of the neighbours' states, so their weight at the Fermi level can be too high.", "These states are calculated without spin–orbit coupling, which would split Ba 5p and Ir 5d."], "values": {"filled_shells": {"Ba 5p": {"electrons_per_atom": 6.0, "centre_eV": -13.71, "lower_mark_eV": -13.8, "upper_mark_eV": -13.6}, "Ir 5d": {"electrons_per_atom": 8.9, "centre_eV": -1.61, "lower_mark_eV": -2.0, "upper_mark_eV": -1.3}}, "states_at_the_fermi_level_per_eV_per_atom": 0.54, "mean_states_per_eV_per_atom_in_ranges_from_the_fermi_level": {"−1.5 to 0 eV": 1.12, "−0.3 to 0 eV": 0.73, "0 to 0.3 eV": 0.54, "0 to 1.5 eV": 0.78}, "shares_at_the_fermi_level_percent": {"Sr 4d": 41, "Ba 5d": 22, "Ir 5d": 7, "the rest": 30}, "states_at_the_fermi_level_per_eV_per_atom_of_its_element": {"Ba 5d": 0.48, "Sr 4d": 0.44, "Ir 5d": 0.14}}, "structure": {"cell": {"a": 7.562, "b": 13.028, "c": 7.183, "beta": 90.5}, "sites": [["Ba", "4b", 0, 0.1733, 0], ["Sr", "2a", 0.1861, 0, 0.457], ["Sr", "2a", 0.4772, 0, 0.0023], ["Sr", "4b", 0.154, 0.3264, 0.4548], ["Ir", "4b", 0.3278, 0.168, 0.2232]], "relaxed_in": "r²SCAN+rVV10", "starting_structure": "a calculated one from the Alexandria database"}, "ground_state": {"method": "r²SCAN+rVV10", "program": "our DFT code", "energy_above_hull_meV_per_atom": 69, "magnetic_order": "none"}, "notes_on_the_results": {"notes": ["Within 1.5 eV of the Fermi level the density of states, per eV and atom and averaged over about 0.1 eV, is highest (4.37) at −1.45 eV. It stays above half of that from −1.68 to −1.27 eV, which reaches beyond those 1.5 eV. Within 1.5 eV of the Fermi level it is lowest (0.36) at −0.70 eV.", "The remaining notes are on the crystal's structure and ground state.", "Another structure of this formula, one from Alexandria in space group Cmcm, lies 27 meV per atom below the crystal."]}, "run_times": {"this_property": ["Our DFT code, r²SCAN+rVV10 single point with density of states, 2 runs (8 atoms, 180 k-points, 900-point k-mesh for the density of states): 82 s to 3.1 min each on 16 vCPUs (Intel Xeon).", "Of these, the runs added for the analysis of the shells (methods run: r²SCAN+rVV10) used 22 vCPU-minutes.", "Of these, the runs added for the analysis of the Fermi level (methods run: r²SCAN+rVV10) used 50 vCPU-minutes.", "A calculation may also rest on runs that weren't added for it."]}}